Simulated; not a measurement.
{"formula": "Hf3Mn2In3", "space_group": "P-62m", "property": "magnetic ground state among collinear orders", "method": {"name": "r²SCAN", "program": "dft", "known_error": "On metals of V to Ni other than oxides and halides in our tests, it told rightly whether a magnet has a net moment or is an antiferromagnet in 82 of 96, made strong magnets' net moments 14% too large on average, and gave moments to 13 of 22 that have no magnetic order. Its competing phases and elements may have used any of our builds. Put on one zero, their energies agreed within 0.13 meV per atom in nine of ten, but about one magnetic run in fifty ended in another state."}, "notes": ["The moments are spins alone, and a site's is that within a sphere whose radius is about 0.4 of its atom's shortest bond.", "The values with spin–orbit coupling rest on a further run, with no atom moved and the spins started along c. All the others leave it out.", "Moments that are too large can reverse the polarisation's sign, as they do in iron.", "In our tests r²SCAN made most magnetic metals' net moments too large, a few by over half. A weak moment can be several times too large, and even a large one may not be real."], "caution": "Some of these results are doubtful; see the notes after them.", "structure": {"cell": {"a": 7.41, "c": 3.323}, "sites": [["Hf", "3f", 0.4158, 0, 0], ["Mn", "2d", "1/3", "2/3", 0.5], ["In", "3g", 0.7622, 0, 0.5]], "relaxed_in": "r²SCAN", "starting_structure": "a calculated one from the Alexandria database"}, "values": {"magnetic_order": "ferromagnetic", "kind_of_order_is_decided_in_this_method": true, "net_moment_μB_per_formula_unit": 4.87, "magnetisation_T": 0.36, "site_moments_μB": {"Hf": -0.33, "Mn": 3.24}, "spin_polarisation_at_fermi_level_percent": -20, "with_spin_orbit": {"sizes_of_spin_moments_μB": {"Hf": 0.31, "Mn": 3.25}, "net_spin_moment_μB_per_formula_unit": 4.98}, "without_it_on_the_same_k_points": {"sizes_of_spin_moments_μB": {"Hf": 0.32, "Mn": 3.25}, "net_spin_moment_μB_per_formula_unit": 4.97}, "list_of_orders": [{"order": "parallel spins", "energy_meV_per_magnetic_atom": 0}, {"order": "spins opposed in none of the Mn–Mn pairs at 3.32 Å and 1/3 at 4.28 Å", "energy_meV_per_magnetic_atom": 87}, {"order": "spins opposed in none of the Mn–Mn pairs at 3.32 Å and 2/3 at 4.28 Å", "energy_meV_per_magnetic_atom": 127}, {"order": "spins opposed in all of the Mn–Mn pairs at 3.32 Å and all at 4.28 Å", "energy_meV_per_magnetic_atom": 171}]}, "ground_state": {"method": "r²SCAN", "program": "dft", "energy_above_hull_meV_per_atom": 49}, "notes_on_the_results": {"notes": ["By their coarse meshes of k-points, the list's energies can be several meV off.", "The polarisation is averaged over about 0.1 eV, and is negative since it favours the minority spin.", "The opposed moments on Hf are too small to count in the order's name, and over 0.5 μB they would make it ferrimagnetic.", "This is the lowest state found from 11 collinear starts. The list's distances and energies, per Mn, are from rougher runs with fewer k-points, on the structure relaxed from parallel spins. With the two compared states relaxed and with the full k-points, the best other state lies 57 meV per Mn higher. The list leaves out further states, from +188 up.", "The best other state, which lay at +87 meV per Mn in the rougher runs, has relaxed into a structure that differs from the ground state's by a strain of up to 2.4% and shifts of up to 0.03 Å. A start with parallel spins that is relaxed from there reaches no clearly lower form."]}}